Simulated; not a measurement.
{"material": "amorphous Si₉₂B₈ oxynitride with 91% N", "nominal_atomic_percent": {"B": 3.41, "N": 52.23, "O": 5.17, "Si": 39.2}, "how_its_cells_were_made": "The learned potential PET-MAD-S 1.6 cooled 6 melts of about 102 atoms (starting temperature 4100 to 4300 K) at 110 to 120 K/ps, with its pressure corrected to DFT's, to 45% of their starting temperature, and then to 300 K in a few ps. VASP, in r²SCAN+rVV10 without spin, then relaxed each glass's atoms and volume at 0 K. Springs kept the hot anions from pairing. So fast a quench leaves more disorder than a real glass has, and the composition may really crystallise or unmix.", "caution": "Some of these results are doubtful; see the notes after them.", "cell": "Number 4 of 6. One cell's values scatter about the glass's.", "atoms_in_the_cell": {"B": 4, "N": 54, "O": 5, "Si": 40}, "structure": {"method": "A learned potential's quench, last relaxed in r²SCAN+rVV10 by our DFT code.", "cubic_cell_side_angstrom": 10.456, "positions_angstrom": {"B": [[2.51, 0.98, 8.72], [5.05, 8.72, 9.79], [7.85, 6.29, 4.51], [6.93, 2.66, 9.09]], "N": [[2.43, 2.07, 9.74], [2.22, 3.04, 4.73], [6.97, 6.39, 10.21], [7.01, 3.94, 9.8], [1.95, 8.09, 2.74], [9.39, 9.38, 5.69], [7.0, 0.1, 2.01], [2.28, 7.0, 8.17], [5.56, 1.71, 0.73], [3.71, 9.06, 6.6], [8.75, 3.31, 7.04], [5.99, 4.93, 6.71], [7.44, 0.75, 6.2], [6.69, 8.58, 6.73], [2.59, 1.15, 7.14], [5.9, 9.13, 0.25], [0.48, 3.64, 1.02], [3.32, 3.67, 7.38], [5.54, 7.28, 2.07], [5.92, 2.69, 8.05], [8.66, 5.05, 1.41], [4.45, 8.31, 8.71], [7.14, 9.0, 4.06], [0.35, 5.16, 6.41], [0.35, 6.4, 1.13], [9.82, 9.84, 8.64], [6.41, 6.51, 4.46], [8.68, 2.2, 1.86], [2.31, 10.07, 9.18], [5.97, 2.69, 2.87], [7.3, 3.04, 5.1], [9.6, 10.13, 2.99], [3.2, 3.07, 2.12], [3.92, 10.2, 2.12], [3.16, 6.85, 0.5], [9.02, 6.52, 3.68], [4.81, 1.87, 5.64], [5.02, 4.74, 1.16], [7.8, 1.56, 9.27], [4.66, 4.25, 4.53], [4.57, 5.26, 9.02], [10.12, 1.47, 5.11], [9.64, 4.99, 9.25], [1.34, 9.19, 7.02], [10.23, 0.61, 0.25], [8.39, 5.49, 5.56], [8.24, 8.04, 1.58], [9.94, 3.76, 3.77], [1.82, 10.15, 4.51], [3.19, 5.71, 3.08], [4.23, 8.39, 4.18], [0.92, 1.68, 2.53], [2.13, 7.08, 5.47], [1.93, 4.82, 9.62]], "O": [[10.16, 7.38, 7.37], [0.94, 8.65, 0.29], [0.7, 3.07, 8.04], [5.34, 0.21, 7.87], [0.84, 5.68, 3.85]], "Si": [[5.3, 9.13, 7.4], [10.14, 8.98, 7.18], [8.21, 5.09, 10.18], [2.15, 3.42, 8.69], [10.4, 10.27, 4.55], [4.84, 3.05, 1.59], [9.95, 0.98, 1.9], [3.07, 6.05, 9.39], [5.24, 5.69, 5.38], [7.03, 1.77, 1.84], [9.24, 6.61, 1.98], [1.66, 7.52, 1.15], [1.12, 6.65, 6.86], [5.81, 5.11, 10.15], [3.19, 2.46, 6.15], [3.03, 9.38, 3.27], [8.07, 9.4, 2.68], [4.93, 4.11, 7.79], [4.22, 6.16, 1.76], [5.81, 7.92, 3.68], [8.58, 2.03, 5.81], [5.93, 1.38, 6.93], [0.66, 2.52, 4.1], [5.35, 0.03, 1.33], [0.46, 5.04, 0.03], [9.05, 0.65, 9.46], [6.73, 7.66, 0.87], [2.01, 6.73, 3.79], [0.72, 9.91, 9.83], [9.94, 5.29, 4.7], [2.35, 10.19, 6.15], [3.75, 7.58, 5.61], [10.05, 4.21, 7.68], [3.19, 4.03, 3.63], [2.71, 8.68, 8.11], [1.8, 2.54, 1.22], [5.71, 2.87, 4.51], [7.52, 4.27, 6.29], [9.53, 3.69, 2.08], [7.61, 9.5, 5.68]]}}, "density": {"method": "The volume that VASP's r²SCAN+rVV10 gave after the learned potential's quench.", "known_error": "It was 4% from the measured density (root mean square) in 45 oxide glasses and dense films.", "g_per_cm3": 2.91}, "thermal_conductivity": {"method": "Calculated by the harmonic theory of Allen and Feldman, in r²SCAN+rVV10 without spin, by our plane-wave PAW DFT code. That relaxed the cell's atoms again at its volume, to 0.003 eV/Å, and found its force constants by perturbation theory, at 500 eV and Γ. They were interpolated to 4×4×4 wavevectors. The long-ranged forces of the Born charges are left out in this cell, where the filled and empty levels at that k-point, which may be a defect's, lie within 0.5 eV, and the levels there are smeared by 0.05 eV. A mode's diffusivity sums its couplings to the others by the heat flux, and we gave that sum's delta function a Gaussian's standard deviation of 1.8 meV, which is four spacings of the lower half of the modes. The modes have Bose–Einstein statistics, and the structure is frozen at every temperature. Anharmonicity, the long free paths of sound waves, any electrons' heat and a film's interfaces are left out.", "known_error": "It usually reads low, and it failed its check on films. For about 55 bulk oxide glasses at room temperature, it gave a median 0.8 of the measured value, and 0.65 to 1.1 for eight in ten. About a quarter of those were measured as diffusivities, which we multiplied by our own heat capacities. For 19 oxide and nitride films the median was 0.8 too, but that range was 0.5 to 1.6, and it predicted the changes between one laboratory's films no better than assuming none. In–Zn and In–Ga–Zn oxides read 0.45 to 0.75, and no oxide of Hf or Zr could be checked. Other temperatures are nearly unchecked, and the cold values can be much lower still, as Si₃N₄'s was at 100 K.", "cautions": ["Some of these results are doubtful; see the notes after them."], "at_300_k_w_per_m_k": 1.29, "along_x_y_and_z_at_300_k_w_per_m_k": [1.52, 1.21, 1.15], "by_temperature_w_per_m_k": {"100 K": 0.481, "150 K": 0.781, "200 K": 1.01, "250 K": 1.17, "300 K": 1.29, "400 K": 1.45, "500 K": 1.53, "600 K": 1.59}, "notes_on_the_results": {"cautions": ["In this cell, halving or doubling the Gaussian changes the value at 100 K by 14%."]}}, "notes_on_the_results": {"caution": ["In this cell, as last relaxed in r²SCAN+rVV10 by our DFT code, boron has only two neighbours within 2 Å at 1 of 4 sites. The learned potential's fast quench often leaves such atoms, which a real glass needn't have. In r²SCAN+rVV10, cells with them typically have a harmonic mode at 1,800 to 2,100 cm⁻¹, which cells without them lack."]}, "run_times": ["r²SCAN+rVV10 relaxation, perturbation theory and Allen–Feldman sums in our DFT code (103 atoms): 256 s on 16 vCPUs (AMD EPYC)."]}